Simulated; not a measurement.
{"formula": "NiMnO2(OH)", "space_group": "Cmc2_1", "property": "electric field gradients and quadrupole couplings", "method": {"name": "r²SCAN+U (U = 2.4 eV on Ni and 1.7 eV on Mn)", "program": "our DFT code", "known_error": "In our tests on 74 crystals, none a known magnet or with a U, 83 quadrupole couplings lay typically 10% from the measured ones, but small ones can be far off, and in four salts with nearly degenerate d orbitals Fe's Mössbauer splittings were mostly 1.6 to 3 times too large."}, "notes": ["The gradients are for atoms at rest. Vzz is the tensor's principal value of largest size. A coupling is the size of eQVzz/h, for the isotope's tabulated quadrupole moment Q (Stone, IAEA, INDC(NDS)-0833, 2021). A site's number counts its element's sites in the structure's order.", "The gradient at Ni is less sure than the known error says. In our repeats of gradients over 0.3 × 10²¹ V/m² that passed our other checks, our DFT code's and VASP's sizes differed by over a quarter at 17 of 48 sites of Ni and 12 of 44 of Ir, against 4% of all others.", "The gradients are those of the magnetic state, whose order, uneven filling of the orbitals or slight distortion can give a site a gradient or an asymmetry that the structure's symmetry forbids. Where it makes a site's atoms differ, the largest is given. An NQR line leaves out the hyperfine field of that order, which would split it.", "Our tests had no ²H. Where water or a CH₃, NH₃ or NH₄ group turns, a measured coupling is an average, and can be far smaller.", "The remaining notes are on the crystal's structure and ground state.", "In our tests on oxides, the gap in r²SCAN with a U missed measured ones by 0.5 eV on average, and was about as often too wide as too narrow.", "r²SCAN+U can choose the wrong magnetic order, or give one to a crystal that really has none."], "caution": "Some of these results are doubtful; see the notes after them.", "values": {"sites": {"Ni": {"Vzz_1e21_V_per_m2": -3.09, "asymmetry": 0.06, "isotope": "61Ni", "quadrupole_coupling_size_MHz": 12.1, "highest_NQR_line_MHz": 6.05}, "Mn": {"Vzz_1e21_V_per_m2": -2.6, "asymmetry": 0.3, "Vzz_axis": "along a", "isotope": "55Mn", "quadrupole_coupling_size_MHz": 20.7, "highest_NQR_line_MHz": 6.11}, "O1": {"Vzz_1e21_V_per_m2": -2.51, "asymmetry": 0.87, "isotope": "17O", "quadrupole_coupling_size_MHz": 1.56, "highest_NQR_line_MHz": 0.421}, "O2": {"Vzz_1e21_V_per_m2": -3.08, "asymmetry": 0.35, "isotope": "17O", "quadrupole_coupling_size_MHz": 1.91, "highest_NQR_line_MHz": 0.56}, "O3": {"Vzz_1e21_V_per_m2": 6.2, "asymmetry": 0.12, "isotope": "17O", "quadrupole_coupling_size_MHz": 3.84, "highest_NQR_line_MHz": 1.15}, "H": {"Vzz_1e21_V_per_m2": 2.54, "asymmetry": 0.02, "isotope": "2H", "quadrupole_coupling_size_MHz": 0.175, "highest_NQR_line_MHz": 0.132}}}, "structure": {"cell": {"a": 2.866, "b": 14.623, "c": 5.281}, "sites": [["Ni", "4a", 0, 0.0015, 0], ["Mn", "4a", 0, 0.3058, 0.2631], ["O", "4a", 0, 0.1059, 0.7443], ["O", "4a", 0, 0.2735, 0.8611], ["O", "4a", 0, 0.4481, 0.7519], ["H", "4a", 0, 0.38, 0.7771]], "relaxed_in": "r²SCAN+U (U = 2.4 eV on Ni and 1.7 eV on Mn)", "starting_structure": "a calculated one from the Materials Cloud three-dimensional crystals database, as copied in the data set Massive Atomic Diversity"}, "ground_state": {"method": "r²SCAN+U", "program": "our DFT code", "energy_above_hull_meV_per_atom": 0, "magnetic_order": "antiferromagnetic"}, "notes_on_the_results": {"notes": ["By Löwdin's projections, Mn's d orbitals hold 5.05 electrons, and dxy + dx²−y² − (dxz + dyz)/2 − dz² is +0.16, with z along the axis of Vzz. These counts move charge from anions to cations, so they compare only between sites with like neighbours, and to about 0.03 electron. A positive imbalance makes Vzz more positive, but uneven p orbitals, which aren't counted, often outweigh it.", "Where the asymmetry is near 1, Vzz's sign and axis say little.", "The remaining notes are on the crystal's structure and ground state.", "In its magnetic order, a distortion shifts atoms by up to 0.01 Å, which is averaged out in the structure that is given.", "The electrons with a U may settle in several states, and this is the lowest that a search found in this cell."]}, "run_times": {"this_property": ["Our DFT code, r²SCAN+U single point with electric field gradients (24 atoms, 180 k-points, spin-polarised): 75 s on 16 vCPUs (AMD EPYC).", "Our DFT code, r²SCAN+U single point (24 atoms, 180 k-points, spin-polarised): 82 s on 16 vCPUs (AMD EPYC).", "Together these used 42 vCPU-minutes."]}}